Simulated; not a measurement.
{"formula": "TlGaSe2", "space_group": "C2/c", "property": "relaxed structure and ground state", "method": {"name": "HSEsol", "program": "dft", "in_general": "The crystal is relaxed with density functional theory in a plane-wave PAW code, using HSEsol, a hybrid of PBEsol with a quarter of exact exchange at short range, with spin. DFT starts from a learned potential's guess (PET-MAD or PET-OMat) where that lies near the starting structure, and from the starting structure too where the guess goes far. A few collinear magnetic orders are tried wherever a moment survives, and the relaxation keeps the starting symmetry unless such an order lowers it. All this is at 0 K, for perfectly ordered crystals, without zero-point energy, spin–orbit coupling, a Hubbard U or long-range dispersion forces. Here r²SCAN relaxes each crystal first and searches its magnetic orders. HSEsol then relaxes it again on a coarser k-mesh, and its energy is corrected to the usual mesh by the change that r²SCAN shows between the two. In HSE06, where we tested it, that leaves an error of about 2 meV per atom in an insulator, and up to 20 in a metal. Where both functionals give a crystal no moments and a gap of over 0.15 eV, and r²SCAN shows that the coarser mesh displaces its structure, that is corrected in the same way.", "caveats": ["Spin–orbit coupling, which is left out, may narrow this gap. In our tests on 202 insulators with thallium, pooled over methods from PBE and r²SCAN to hybrids and G₀W₀, it took 0.15 eV off the gap in the median, and up to 1.0.", "HSEsol keeps HSE06's screening length, which HSE06's authors chose partly by its agreement with 13 solids' measured band gaps, and this crystal may have been among them."]}, "structure": {"cell": {"a": 10.765, "b": 10.694, "c": 15.615, "beta": 99.93}, "sites": [["Tl", "8f", 0.0544, 0.2082, 0.3926], ["Tl", "8f", 0.2343, 0.4224, 0.1181], ["Ga", "8f", 0.1009, 0.1883, 0.6634], ["Ga", "8f", 0.1458, 0.4366, 0.8387], ["Se", "4e", 0, 0.4292, 0.25], ["Se", "4e", 0, 0.9529, 0.25], ["Se", "8f", 0.0542, 0.3032, 0.9335], ["Se", "8f", 0.2139, 0.0737, 0.5689], ["Se", "8f", 0.2401, 0.1873, 0.2489]], "relaxed_in": "HSEsol", "starting_structure": "a measured one from the Crystallography Open Database", "before_relaxation": {"space_group": "C2/c", "cell": {"a": 10.779, "b": 10.776, "c": 15.663, "beta": 99.99}, "sites": [["Tl", "8f", 0.0353, 0.1891, 0.386], ["Tl", "8f", 0.2156, 0.4377, 0.1136], ["Ga", "8f", 0.1, 0.191, 0.662], ["Ga", "8f", 0.145, 0.438, 0.839], ["Se", "4e", 0, 0.426, 0.25], ["Se", "4e", 0, 0.946, 0.25], ["Se", "8f", 0.048, 0.312, 0.938], ["Se", "8f", 0.207, 0.062, 0.571], ["Se", "8f", 0.238, 0.19, 0.248]]}}, "values": {"volume_Å3_per_atom": 27.66, "density_g_per_cm3": 6.48, "formation_energy_eV_per_atom": -0.65, "band_gap_eV": 1.78, "least_direct_gap_eV": 1.87, "magnetic_order": "none"}, "measured": ["Measured at an unlisted temperature: a = 10.779 Å, b = 10.776 Å, c = 15.663 Å and β = 99.99° (Johnsen et al., Chemistry of Materials, 2011; COD 4000782). The relaxed volume is 1.2% smaller. In the measured cell, the relaxed fractional coordinates put every atom within 0.30 Å of its measured place."], "notes_on_the_results": {"notes": ["Relaxed TlGaSe₂: space group C2/c, 32 atoms in the primitive cell, 27.66 Å³ per atom, 6.48 g/cm³", "Neighbours: Tl1 has 7 Se at 3.23 to 3.55 Å. Tl2 has 7 Se at 3.23 to 3.52 Å. Ga1 and Ga2 have 4 Se at 2.39 to 2.41 Å [GaSe₄ tetrahedron, angles 104 to 115°]. Se1, Se2 and Se5 have 2 Ga at 2.39 to 2.41 Å (102 to 106° apart) and 4 Tl at 3.23 to 3.55 Å. Se3 and Se4 have 2 Ga at 2.39 to 2.41 Å (103 to 106° apart) and 3 Tl at 3.30 to 3.51 Å. The shortest Ga–Ga distance is 3.75 Å, Tl–Ga 3.75 Å and Tl–Tl 3.83 Å.", "DFT ends in this structure both from the starting structure and from a learned potential's guess. Those two relaxations were in r²SCAN, from whose result HSEsol went on.", "Formation energy: −0.650 eV per atom, from hcp Tl (space group P6_3/mmc), α-Ga (space group Cmce) and trigonal Se (space group P3_121).", "Magnetism: no moments.", "r²SCAN had relaxed the crystal to 28.62 Å³ per atom.", "Band gap (HSEsol): 1.78 eV, indirect, from Γ to a point near k = (0, 0.24, 0). At their nearest, the two edges' k-points lie 0.14 Å⁻¹ apart. The least direct gap is 1.87 eV, at a point near k = (0, 0.13, 0). Spin–orbit coupling, which is left out, may narrow this gap. In our tests on 202 insulators with thallium, pooled over methods from PBE and r²SCAN to hybrids and G₀W₀, it took 0.15 eV off the gap in the median, and up to 1.0. On this structure r²SCAN's gap is 1.62 eV, and its least direct gap is 1.70 eV. Here k is in the reciprocal axes of the conventional cell."]}, "run_times": {"this_calculation": ["The learned potential PET-MAD, first guess at the structure, which DFT may not use (32 atoms): 17 s on 4 vCPUs (Intel Xeon).", "r²SCAN single point, 3 runs (32 atoms): from 19 s (48 k-points) to 24 s (16 k-points, spin-polarised) on 16 vCPUs (AMD EPYC), summing to 63 s.", "r²SCAN single point (32 atoms, 9 k-points): 14 s on 4 vCPUs (AMD EPYC).", "r²SCAN relaxation, 4 runs (32 atoms): from 18 s (9 k-points, 7 steps) to 1.9 min (16 k-points, 10 steps) on 16 vCPUs (AMD EPYC), summing to 3.5 min.", "HSEsol relaxation (32 atoms, 9 k-points, 8 steps): 23 min on 32 vCPUs (AMD EPYC).", "r²SCAN single point with band energies, 4 runs (32 atoms, 16 k-points): from 18 s (bands at 24 k-points) to 2.1 min (bands at 52 k-points) on 16 vCPUs, summing to 3.5 min.", "HSEsol single point with band energies (32 atoms, 12 k-points, bands at 3 k-points): 4.8 min on 32 vCPUs (AMD EPYC).", "Together these used 17 vCPU-hours."]}}